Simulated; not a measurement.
{"property": "formation energy and charge levels of a defect in a 2D semiconductor or insulator", "host": "monolayer phosphorene (black phosphorus)", "formula": "P", "defect": "an adatom of Br", "symbol": "Br_ad", "series": ["Adatoms on monolayer phosphorene, with what is put in changing", "Monolayers with Br as an adatom, with the host changing"], "method": "Plane-wave PAW DFT in our DFT code, on a free-standing monolayer that repeats only in its plane, with no symmetry and no vibrations. r²SCAN+rVV10 made 80 rough relaxations in a cell of 48 sites at one k-point, from different sites, remade bonds, random moves and net spins, and from the lowest neutral shapes among 120 relaxations in a learned potential. The search had no starts from the learned potential PET-MAD. In 3,051 other cases its starts gave a neutral form over 0.1 eV (4% of a typical gap) below the other first starts' in 1.0%, and such a form of another defect in 2.4%. That test covered only neutral states. r²SCAN+rVV10 relaxed the lowest few at each charge in the main cell of 144 sites at Γ, and HSE06, which has no dispersion here, relaxed the lowest few of those, and each charge's shape at the next. r²SCAN+rVV10 also tried HSE06's lowest. rev-vdW-DF2 relaxed only r²SCAN+rVV10's lowest, or failing that HSE06's. Each of these three functionals has its own lattice, which is held. Forces were brought under 0.025 eV/Å. The charges from −2 to +2 were tried. The screened hybrid is a single point on HSE06's structure. It is r²SCAN with a share of exact exchange that follows the sheet's calculated screening, from 7% at short range to 100% at long range. Spin–orbit coupling is only in the values that name it, which are single points with any moment along the normal. Each listed charge's lowest state in the main cell was tested by our DFT code's search for lower electronic states. A charged cell is corrected to a lone defect by our own form of the dielectric-slab correction (after Komsa and others, Phys. Rev. X 4, 031044), with r²SCAN+rVV10's static polarisabilities and the far atoms' potentials.", "lab_check_and_known_error": "This kind missed its lab check for levels, sites and ionisation energies, and passed it for the type of doping. The levels were measured by tunnelling in Mo and W dichalcogenides on substrates, while these sheets are free, and are themselves uncertain by 0.1 to 0.35 eV. With spin–orbit shifts added, HSE06's one-electron levels missed 21 measured depths by 0.30 eV on average (14% of the gap, against a mark of 10%), mostly by being shallower, and ordered 87% of clearly different pairs rightly. Its charge transition levels missed 12 by 0.29 eV (15%), the screened hybrid's by 0.27 (14%), and both ordered only 55% rightly. HSE06 had the measured type of doping in 24 of 26 cases, and the site, shape or spin in 10 of 14, some of them measured on thicker crystals, and two hosts' ionisation energies missed by 3% on average. Before doubtful measurements were set aside those were 25 of 29, 10 of 15 and, for three hosts, 6%. No formation energy was checked against a measurement. In r²SCAN+rVV10, and mostly in Mo and W dichalcogenides, a cell about twice as large moved formation energies and levels by 0.02 eV on average (under 1% of the mean energy or gap), though a shallow carrier's can move by 0.2. In that functional VASP repeated 49 formation energies to 0.02 eV on average (0.7% of their mean size), and 99 levels to under 0.01 eV (0.3% of the gap). In 59 cases from across this kind, a search with three times the starts found an HSE06 state that was over 0.1 eV lower (4% of a typical gap) at 10 of 195 charges, by up to 0.85 eV, though at none in a Mo or W dichalcogenide.", "definitions": "A defect counts as named while its guests stay near their sites and no other atom leaves its own by most of a bond. Other defects of the same atoms, such as swaps, weren't searched in full. Charge transition levels are thermodynamic, between the lowest shapes and spins found at each charge, and include the weakly screened energy of charging a sheet in vacuum. Of the band gaps, only the screened hybrid's and G₀W₀'s have that energy too, so a level just beyond another method's edge (a negative depth) can be inside a free sheet's gap. The screened hybrid's depths can be a few tenths of an eV too large, as its gap is mostly wider than G₀W₀'s and lacks spin–orbit coupling. A substrate or a dielectric would narrow the gap, and make donors and acceptors shallower. A carrier spreads over the cell if its mean weight on the outer half of the atoms is over 60% of that on all. A charge that is only such a carrier isn't counted, and a method that doesn't hold a charge has no value for its levels. A defect that is positive at mid-gap acts as a donor, and one that is negative as an acceptor, while a neutral one may still be a deep trap. There two charges are given where a level lies within 0.1 eV, and a neutral defect's spread carrier counts as given up. The screening length is 2π times the in-plane polarisability. One-electron levels are Kohn–Sham eigenvalues above that method's valence band, aligned by the far atoms with no charge correction. They're among the ten bands on either side of the last filled one, less those that spread over the cell. Without spin or spin–orbit coupling each holds two electrons. HSE06's solid reservoirs have r²SCAN+rVV10's cells, which are scaled to its own minimum unless they hold layers, chains or molecules. In a limit that is rich in one of the host's elements, the monolayer sets the other's, and no further compound is considered. A method in which the monolayer is unstable against its elements has no such limits. Heights count from the bent sheet, and nearest atoms are in Å from the defect's middle, with z along the normal. Moments are Hirshfeld's. A small v is a vacancy.", "notes": ["At the charge +2, r²SCAN+rVV10 didn't hold a further hole at the defect.", "At the charge -2, r²SCAN+rVV10 didn't hold a further electron at the defect.", "In HSE06 the charge +1 is stable over less than 0.15 eV, which is within the method's error."], "host_values": {"lattice_constants_Å": {"HSE06": [3.284, 4.583], "r²SCAN+rVV10": [3.288, 4.587], "rev-vdW-DF2": [3.309, 4.541]}, "bonds_in_HSE06_Å": {"P–P": [2.2, 2.23]}, "band_gap_eV": {"HSE06": 1.6, "screened hybrid": 2.15, "r²SCAN+rVV10": 1.03, "rev-vdW-DF2": 0.78, "r²SCAN+rVV10 with spin–orbit coupling": 1.03, "G₀W₀ from r²SCAN, on HSE06's structure": 2.18}, "valence_band_from_the_vacuum_eV": {"HSE06": -5.46, "screened hybrid": -5.76, "r²SCAN+rVV10": -5.2, "rev-vdW-DF2": -5.16, "r²SCAN+rVV10 with spin–orbit coupling": -5.2}, "static_screening_length_in_r²SCAN+rVV10_Å": 32.4}, "formation_energy_when_neutral_eV": {"from solid Br (Cmce)": {"HSE06": 0.18, "r²SCAN+rVV10": 0.14, "rev-vdW-DF2": 0.09}}, "energy_released_as_the_free_neutral_atom_joins_the_sheet_eV": {"HSE06": 0.99, "r²SCAN+rVV10": 1.34, "rev-vdW-DF2": 1.46}, "charge_with_the_Fermi_level_at_mid_gap": {"HSE06": "0", "screened hybrid": "0", "r²SCAN+rVV10": "0", "rev-vdW-DF2": "0"}, "charges_stable_within_the_gap": {"HSE06": [1, 0, -1], "screened hybrid": [1, 0, -1]}, "charge_transition_levels": [{"transition": "(+1/0)", "from_the_vacuum_eV": {"HSE06": -5.33, "screened hybrid": -5.41, "r²SCAN+rVV10": -5.39, "rev-vdW-DF2": -5.45, "r²SCAN+rVV10 with spin–orbit coupling": -5.39}, "above_the_valence_band_eV": {"HSE06": 0.13, "screened hybrid": 0.35, "r²SCAN+rVV10": -0.19, "rev-vdW-DF2": -0.29, "r²SCAN+rVV10 with spin–orbit coupling": -0.19}, "below_the_conduction_band_eV": {"HSE06": 1.47, "screened hybrid": 1.8, "r²SCAN+rVV10": 1.22, "rev-vdW-DF2": 1.08, "r²SCAN+rVV10 with spin–orbit coupling": 1.22}}, {"transition": "(0/-1)", "from_the_vacuum_eV": {"HSE06": -4.35, "screened hybrid": -4.36, "r²SCAN+rVV10": -4.38, "rev-vdW-DF2": -4.51, "r²SCAN+rVV10 with spin–orbit coupling": -4.37}, "above_the_valence_band_eV": {"HSE06": 1.11, "screened hybrid": 1.4, "r²SCAN+rVV10": 0.82, "rev-vdW-DF2": 0.64, "r²SCAN+rVV10 with spin–orbit coupling": 0.82}, "below_the_conduction_band_eV": {"HSE06": 0.48, "screened hybrid": 0.75, "r²SCAN+rVV10": 0.21, "rev-vdW-DF2": 0.14, "r²SCAN+rVV10 with spin–orbit coupling": 0.21}}], "agreement_of_the_methods": "HSE06, r²SCAN+rVV10 and rev-vdW-DF2 agree on the sign of the formation energy from the elements, and span 0.09 eV, or 50% of the largest. HSE06, screened hybrid, r²SCAN+rVV10 and rev-vdW-DF2 agree on its charge at mid-gap. From the vacuum, the 4 functionals' (+1/0) levels span 0.12 eV, or 8% of HSE06's gap. From the vacuum, the 4 functionals' (0/-1) levels span 0.16 eV, or 10% of HSE06's gap.", "states": [{"charge": 1, "method": "HSE06", "net_spin_μB": 0, "structure": "One Br lies 1.96 Å beyond the sheet's outer plane of atoms, in line with a site of P on the sheet's far side along the normal, with 1 P at 2.19 Å. The sheet bends by 0.2 Å across the cell.", "Bader_charges_e": ["Br -0.26"], "one_electron_levels_in_the_gap_eV": {"HSE06": ["1.13: empty, 81% on P, 19% on Br", "1.50: empty, 98% on P"], "r²SCAN+rVV10 with spin–orbit coupling": ["0.59 (×2): empty"]}, "charge_correction_eV": 0.63, "nearest_atoms": ["Br 0.00 0.00 3.15", "P 0.00 0.84 1.12", "P 1.74 2.17 1.17", "P -1.75 2.17 1.17", "P 1.66 -2.65 1.19", "P -1.66 -2.65 1.19"]}, {"charge": 0, "method": "HSE06", "net_spin_μB": 1, "structure": "One Br lies 2.48 Å beyond the sheet's outer plane of atoms, in line with a site of P along the normal, with 1 P at 2.43 Å.", "largest_moments_μB": ["Br 0.31", "P 0.24", "P 0.23"], "Bader_charges_e": ["Br -0.36"], "one_electron_levels_in_the_gap_eV": {"HSE06": ["0.06: up, filled, 91% on P, 9% on Br", "1.09: down, empty, 76% on P, 24% on Br"], "r²SCAN+rVV10 with spin–orbit coupling": ["0.05: filled", "0.59: empty"]}, "nearest_atoms": ["Br 0.00 0.00 3.57", "P 0.00 0.20 1.15", "P 1.68 1.65 1.13", "P -1.68 1.65 1.13", "P -3.29 0.14 1.09", "P 3.30 0.14 1.09", "P -1.64 -2.93 1.04", "P 1.64 -2.93 1.04"]}, {"charge": -1, "method": "HSE06", "net_spin_μB": 0, "structure": "One Br lies 2.76 Å beyond the sheet's outer plane of atoms, leaning from its nearest atom, with 1 P at 2.75 Å.", "Bader_charges_e": ["Br -0.61"], "one_electron_levels_in_the_gap_eV": {"HSE06": ["0.09: filled, 87% on P, 13% on Br", "0.42: filled, 67% on P, 33% on Br"], "r²SCAN+rVV10 with spin–orbit coupling": ["0.37 (×2): filled"]}, "charge_correction_eV": 0.72, "nearest_atoms": ["Br 0.00 0.00 3.88", "P 0.04 -0.70 1.22", "P -1.59 0.81 1.17", "P 1.68 0.80 1.18", "P -3.24 -0.67 1.14", "P 3.33 -0.67 1.14"]}], "lowest_neutral_shapes_of_the_search": [{"method": "r²SCAN+rVV10, roughly, in the small cell", "above_the_lowest_eV": 0.0, "net_spin_μB": 1, "structure": "One Br lies 2.47 Å beyond the sheet's outer plane of atoms, in line with a site of P along the normal, with 1 P at 2.44 Å."}, {"method": "r²SCAN+rVV10, roughly, in the small cell", "above_the_lowest_eV": 1.33, "net_spin_μB": 1, "structure": "One P lies 0.62 Å outwards and 0.72 Å sideways from a site of P, with 2 P at 2.20 and 2.23 Å and 1 Br at 2.25 Å. From it, that site's other neighbours are 1 P at 3.15 Å. One P lies 0.82 Å inwards and 0.74 Å sideways from a site of P, with 3 P at 2.21 (×2) and 2.25 Å. From it, that site's other neighbours are 1 P at 3.16 Å. One Br lies 2.42 Å outwards and 0.76 Å sideways from a site of P, with 1 P at 2.25 Å. Those two sites are 2.26 Å apart. The sheet bends by 0.2 Å across the cell."}], "run_times": ["r²SCAN+rVV10 single point in our DFT code (48 atoms): 12 s on 4 vCPUs (AMD EPYC).", "r²SCAN+rVV10 rough relaxations of the search, up to eight in turn, in our DFT code, 17 runs (49 atoms): 65 to 5,359 s each on 4 vCPUs (AMD EPYC 9755).", "relaxations with a learned potential, and not DFT (49 atoms): 8 s on one shared H100.", "r²SCAN+rVV10 single point in our DFT code, 5 runs (144 to 145 atoms): 32 to 163 s each on 16 vCPUs (AMD EPYC, AMD EPYC 9755).", "r²SCAN+rVV10 relaxation in our DFT code, 8 runs (145 atoms): 168 to 5,050 s each on 16 vCPUs (AMD EPYC 9755, Intel Xeon 6975P-C).", "HSE06 single point in our DFT code (144 atoms): 13 s on one H200.", "HSE06 relaxation in our DFT code, 7 runs (145 atoms): 15 to 33 s each on one H100.", "HSE06 search for a lower electronic state in our DFT code, 3 runs (145 atoms): 28 to 34 s each on one H100.", "r²SCAN+rVV10 search for a lower electronic state in our DFT code, 3 runs (145 atoms): 207 to 347 s each on 16 vCPUs (AMD EPYC 9755).", "screened hybrid single point in our DFT code (144 atoms): 35 s on one H200.", "screened hybrid single point with a search for a lower electronic state in our DFT code, 3 runs (145 atoms): 36 to 87 s each on one H100.", "rev-vdW-DF2 single point in our DFT code (144 atoms): 20 s on 16 vCPUs (AMD EPYC).", "rev-vdW-DF2 relaxation with a search for a lower electronic state in our DFT code, 3 runs (145 atoms): 172 to 415 s each on 16 vCPUs (AMD EPYC 9755).", "r²SCAN+rVV10 spin–orbit single point in our DFT code (144 atoms): 10 s on one H100.", "r²SCAN+rVV10 spin–orbit single point with a search for a lower electronic state in our DFT code, 3 runs (145 atoms): 11 to 23 s each on one H100."]}